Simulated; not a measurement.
{"material": "amorphous SiO₂/largely crystalline HfO₂ with an oxide layer of 75% B and 25% Pm", "family": "dipole layers between amorphous silica and largely crystalline hafnia", "design": {"dopant": "B", "codopant": "Pm", "share": 25}, "added_cations_1e14_per_cm2": {"B": 5.44, "Pm": 1.81}, "method": "Learned potentials made this structure. NEP89 quenched the two films, and PET-MAD relaxed them, and then, with every mass set to 25 u, melted the middle of the stack at 5000 K, held it at 3200 K for 4.5 ps, cooled it to 1400 K in 9 ps and then to 100 K, and relaxed it. r²SCAN in our DFT code at 500 eV (PAW, Γ point, dipole correction) then relaxed it for up to 12 steps, towards 0.12 eV/Å. Atoms tagged 0 stayed where the potentials put them, and those tagged 2 moved as one body. The undoped stacks' and crystalline oxides' values were calculated beforehand in our DFT code, with the same PAW files. A threshold shift is the vacuum step of a blank, which is the same stack with a layer of HfO₂, less this stack's. The learned potential is poor for open 4f shells, so it melted La in place of Pm, and only the DFT relaxation tells the two apart. There Pm is trivalent, with its 4f electrons held in the core, so their levels are left out of the gap.", "check_against_measurements": "This method missed its check: for six elements, differences between mean shifts were 0.32 V off, where 0.25 was allowed and predicting no change gives 0.44. That supports a large change's direction, and not its size. The other quantities are unchecked. No measured shift was compared for B. No measured shift was compared for Pm.", "limits": "There is no silicon channel, gate metal or fixed charge, and the layer was put at the interface by hand. The potentials have no explicit long-range electrostatics. PET-MAD's energies favour large dipoles more than r²SCAN's do, so it probably exaggerates differences between layers. The slab's free faces can set its gap. The melt's height is fixed by an assumed volume for each oxide, which the added thickness mostly repeats.", "note": "This is one small glass. Its step scatters from glass to glass by 0.6 to 1.2 V, depending on the layer, so only the mean of many is a prediction. A state's shares are as our DFT code divides it among the atoms, and another division would give other shares.", "caution": "Some of these results are doubtful; see the notes after them.", "zero_of_the_shifts": "The blank only adds HfO₂ to HfO₂, which should shift nothing, yet its vacuum step lies 0.26 ± 0.05 V from that of the stack with no layer, for an unknown cause. So the zero of these shifts is unsure by about that much, and those from the blank were mostly more negative than the measured ones.", "threshold_shift_of_all_cells_V": {"mean": -0.311, "standard_error": 0.077, "cells": 128, "mean_from_the_stack_with_no_layer": -0.047}, "r2SCAN": {"vacuum_step_hafnia_less_silica_eV": -0.828, "slab_gap_eV": 4.232, "highest_filled_state_shares": {"O": 0.94, "Si": 0.0, "Hf": 0.04, "B": 0.02, "Pm": 0.0}, "lowest_empty_state_shares": {"O": 0.4, "Si": 0.0, "Hf": 0.6, "B": 0.0, "Pm": 0.0}, "threshold_shift_V": -0.568, "largest_force_left_eV_per_angstrom": 0.07, "dopants": {"B": {"effective_coordination_number": 2.97, "oxygen_bond_angstrom": 1.374, "share_of_its_oxygens_on_Si": 0.31, "share_of_its_oxygens_on_Hf": 0.62}, "Pm": {"effective_coordination_number": 4.69, "oxygen_bond_angstrom": 2.332, "share_of_its_oxygens_on_Si": 0.6, "share_of_its_oxygens_on_Hf": 0.4}}, "Si_O_Si_bridges": 43, "oxygens_on_one_Si": 10, "O_O_bonds": 0}, "structure_from_the_learned_potentials": {"cell_angstrom": [10.5, 10.5, 29.0], "elements": "O O Si O Si O O O O O Si Si O O O O O O O Si O O Si O O O O O Si O O O O Si O Si O Si O O Si O O O Si O O O Si O Si Si Si Si Si O O O O O O O O O Si Si Si Si O Si O Si O O O Hf O O O O O O O Hf Hf O O O O O Hf Hf O O O O O O Hf Hf O O Hf O Hf O O Hf Hf O Hf Hf O O Hf O Hf O O Hf O O O O O O Hf O Hf O O Hf O O O Hf O Hf Hf O O Hf Hf O O B O B O O O O O B O O O B B O Pm B O Pm", "tags": "11101100100001111100010011001010101110101001101101000000001100000111111121221212111222211121221111211111122112211222122221212222112211121122211211111111111111111111", "positions_angstrom": [[2.124, 4.607, 13.904], [10.278, 4.732, 9.688], [1.126, 0.689, 9.269], [2.556, 7.418, 8.792], [1.328, 3.195, 14.05], [0.016, 0.322, 12.649], [2.048, 0.667, 7.965], [3.734, 3.728, 6.032], [1.353, 9.651, 9.896], [0.396, 8.59, 7.748], [4.088, 7.032, 8.442], [5.14, 9.681, 6.913], [4.251, 5.845, 7.355], [0.63, 3.131, 15.483], [6.542, 0.487, 12.722], [9.186, 1.927, 10.856], [0.247, 7.324, 10.085], [0.868, 5.542, 11.899], [7.866, 5.01, 7.643], [4.957, 4.532, 6.716], [5.914, 10.472, 8.115], [8.26, 10.45, 9.358], [1.022, 4.642, 8.606], [4.654, 8.32, 7.652], [5.768, 1.506, 10.505], [6.273, 9.349, 10.404], [7.579, 8.41, 7.944], [7.849, 2.363, 8.382], [0.044, 1.692, 11.778], [9.134, 9.117, 5.871], [0.348, 2.942, 12.758], [1.551, 3.405, 7.694], [6.962, 4.0, 10.06], [1.189, 8.236, 9.096], [8.8, 8.36, 13.034], [10.25, 5.938, 10.85], [4.422, 3.75, 10.622], [7.139, 3.821, 8.462], [3.418, 5.742, 11.924], [9.204, 5.132, 5.5], [2.106, 5.88, 12.866], [6.347, 9.361, 5.838], [3.873, 10.435, 6.24], [2.359, 4.938, 9.526], [8.628, 6.784, 13.25], [7.524, 7.031, 5.756], [6.371, 3.162, 12.404], [2.358, 1.87, 13.932], [2.306, 0.413, 6.382], [1.299, 1.528, 10.659], [7.704, 5.474, 6.094], [7.001, 9.549, 8.938], [0.225, 5.644, 5.887], [2.143, 3.384, 6.152], [7.676, 8.526, 6.318], [5.615, 3.677, 7.933], [6.231, 4.824, 5.688], [2.024, 1.841, 5.648], [4.652, 6.338, 9.783], [10.254, 1.218, 8.606], [0.423, 7.21, 5.431], [0.58, 5.734, 7.481], [1.295, 9.807, 5.716], [1.266, 4.502, 5.323], [0.193, 8.676, 6.156], [3.683, 5.17, 10.458], [5.87, 3.098, 10.871], [8.821, 1.445, 9.325], [8.887, 6.089, 11.75], [6.581, 1.967, 13.446], [4.168, 10.176, 11.794], [5.642, 0.076, 11.337], [9.209, 6.826, 21.842], [7.242, 3.004, 19.204], [7.459, 9.578, 23.616], [5.712, 8.289, 23.236], [5.423, 2.209, 14.548], [2.213, 4.306, 21.653], [2.502, 0.067, 17.795], [3.963, 1.896, 23.675], [7.419, 5.532, 20.022], [5.792, 5.512, 17.909], [4.107, 3.068, 19.493], [9.215, 3.047, 23.241], [0.461, 0.462, 22.142], [5.717, 4.297, 21.656], [0.465, 1.896, 23.67], [3.859, 0.31, 19.999], [0.55, 0.155, 20.109], [7.323, 0.74, 15.951], [9.21, 8.29, 23.235], [9.381, 9.673, 19.448], [3.956, 9.58, 23.61], [7.46, 7.138, 23.663], [10.022, 2.668, 18.92], [2.013, 2.792, 18.061], [3.966, 5.523, 20.019], [7.762, 7.36, 16.099], [7.461, 5.706, 22.136], [7.361, 1.366, 18.032], [7.42, 0.052, 19.885], [0.718, 8.791, 18.329], [5.513, 9.502, 19.523], [9.116, 0.407, 17.947], [2.189, 9.528, 19.526], [3.958, 7.14, 23.662], [3.961, 4.335, 23.608], [2.348, 4.406, 19.375], [0.118, 2.116, 17.112], [0.456, 9.581, 23.607], [3.959, 5.709, 22.136], [4.522, 7.027, 17.481], [3.772, 8.315, 19.07], [7.465, 1.894, 23.677], [3.962, 0.462, 22.148], [0.463, 4.336, 23.604], [1.42, 9.359, 16.477], [5.715, 9.548, 21.658], [2.212, 6.828, 21.838], [5.715, 3.044, 23.243], [2.214, 1.576, 21.854], [3.626, 1.596, 15.923], [5.711, 6.822, 21.846], [8.717, 7.908, 19.104], [2.208, 9.552, 21.652], [9.213, 4.301, 21.653], [2.214, 3.048, 23.238], [5.714, 1.573, 21.861], [3.788, 1.631, 18.15], [5.541, 0.394, 18.108], [9.212, 1.576, 21.857], [7.462, 0.459, 22.149], [8.998, 5.228, 17.835], [7.146, 6.53, 13.95], [8.582, 2.579, 16.563], [2.21, 8.292, 23.232], [0.065, 8.26, 15.373], [5.724, 4.346, 19.542], [0.46, 5.711, 22.131], [7.466, 4.334, 23.611], [9.205, 9.551, 21.656], [9.185, 4.279, 19.503], [7.708, 6.681, 18.005], [0.461, 7.14, 23.658], [2.661, 5.663, 17.684], [7.974, 1.877, 15.574], [2.038, 7.395, 13.376], [6.758, 6.978, 15.228], [6.1, 8.074, 18.288], [0.545, 5.181, 19.95], [0.281, 0.418, 15.987], [2.652, 10.188, 14.873], [8.036, 2.127, 14.202], [0.04, 6.876, 15.252], [9.791, 6.238, 14.308], [2.674, 7.617, 16.481], [5.451, 7.056, 15.679], [4.902, 2.194, 15.784], [1.974, 6.437, 16.755], [5.367, 2.614, 16.977], [2.158, 9.517, 12.539], [2.849, 1.028, 14.881], [0.812, 6.122, 16.138], [9.03, 9.971, 14.423]]}, "structure_after_r2SCAN": {"cell_angstrom": [10.5, 10.5, 29.0], "elements": "O O Si O Si O O O O O Si Si O O O O O O O Si O O Si O O O O O Si O O O O Si O Si O Si O O Si O O O Si O O O Si O Si Si Si Si Si O O O O O O O O O Si Si Si Si O Si O Si O O O Hf O O O O O O O Hf Hf O O O O O Hf Hf O O O O O O Hf Hf O O Hf O Hf O O Hf Hf O Hf Hf O O Hf O Hf O O Hf O O O O O O Hf O Hf O O Hf O O O Hf O Hf Hf O O Hf Hf O O B O B O O O O O B O O O B B O Pm B O Pm", "tags": "11101100100001111100010011001010101110101001101101000000001100000111111121221212111222211121221111211111122112211222122221212222112211121122211211111111111111111111", "positions_angstrom": [[2.086, 4.69, 13.845], [10.266, 4.691, 9.654], [1.12, 0.685, 9.254], [2.556, 7.418, 8.792], [1.356, 3.241, 13.953], [0.065, 0.31, 12.56], [2.048, 0.667, 7.965], [3.734, 3.728, 6.032], [1.355, 9.65, 9.904], [0.396, 8.59, 7.748], [4.088, 7.032, 8.442], [5.14, 9.681, 6.913], [4.251, 5.845, 7.355], [0.684, 3.079, 15.384], [6.552, 0.458, 12.626], [9.194, 1.931, 10.834], [0.226, 7.309, 10.029], [0.822, 5.56, 11.844], [7.866, 5.01, 7.643], [4.957, 4.532, 6.716], [5.914, 10.472, 8.115], [8.25, 10.45, 9.373], [1.022, 4.642, 8.606], [4.654, 8.32, 7.652], [5.756, 1.518, 10.444], [6.243, 9.337, 10.376], [7.579, 8.41, 7.944], [7.849, 2.363, 8.382], [0.064, 1.707, 11.729], [9.134, 9.117, 5.871], [0.353, 2.969, 12.685], [1.551, 3.405, 7.694], [6.952, 4.026, 10.044], [1.189, 8.236, 9.096], [8.609, 8.356, 12.838], [10.21, 5.924, 10.778], [4.413, 3.756, 10.62], [7.139, 3.821, 8.462], [3.396, 5.774, 11.887], [9.204, 5.132, 5.5], [2.063, 5.943, 12.784], [6.347, 9.361, 5.838], [3.873, 10.435, 6.24], [2.358, 4.943, 9.514], [8.48, 6.782, 13.044], [7.524, 7.031, 5.756], [6.42, 3.156, 12.338], [2.445, 1.975, 13.769], [2.306, 0.413, 6.382], [1.31, 1.56, 10.61], [7.704, 5.474, 6.094], [7.001, 9.549, 8.938], [0.225, 5.644, 5.887], [2.143, 3.384, 6.152], [7.676, 8.526, 6.318], [5.615, 3.677, 7.933], [6.231, 4.824, 5.688], [2.024, 1.841, 5.648], [4.661, 6.336, 9.772], [10.242, 1.18, 8.58], [0.423, 7.21, 5.431], [0.58, 5.734, 7.481], [1.295, 9.807, 5.716], [1.266, 4.502, 5.323], [0.193, 8.676, 6.156], [3.684, 5.177, 10.442], [5.864, 3.104, 10.832], [8.82, 1.438, 9.313], [8.805, 6.07, 11.573], [6.657, 1.934, 13.33], [4.129, 10.217, 11.7], [5.616, 0.083, 11.271], [9.196, 6.756, 21.539], [7.268, 2.931, 18.969], [7.446, 9.508, 23.313], [5.699, 8.219, 22.933], [5.531, 2.188, 14.448], [2.2, 4.236, 21.35], [2.403, 0.054, 17.518], [3.95, 1.826, 23.372], [7.383, 5.487, 19.712], [5.756, 5.4, 17.586], [4.098, 3.0, 19.275], [9.202, 2.977, 22.938], [0.448, 0.392, 21.839], [5.704, 4.227, 21.353], [0.452, 1.826, 23.366], [3.835, 0.231, 19.7], [0.535, 0.092, 19.815], [7.443, 0.625, 15.721], [9.197, 8.22, 22.932], [9.366, 9.585, 19.174], [3.943, 9.51, 23.307], [7.447, 7.068, 23.36], [10.086, 2.673, 18.72], [2.033, 2.71, 17.853], [3.956, 5.477, 19.684], [7.624, 7.329, 15.797], [7.448, 5.637, 21.833], [7.342, 1.293, 17.81], [7.393, -0.038, 19.589], [0.68, 8.732, 18.04], [5.49, 9.397, 19.225], [9.154, 0.42, 17.76], [2.149, 9.456, 19.231], [3.945, 7.07, 23.359], [3.948, 4.265, 23.305], [2.319, 4.347, 19.104], [0.134, 2.0, 16.953], [0.444, 9.511, 23.304], [3.946, 5.639, 21.833], [4.436, 6.902, 17.241], [3.717, 8.256, 18.773], [7.452, 1.824, 23.374], [3.949, 0.392, 21.845], [0.45, 4.266, 23.301], [1.369, 9.325, 16.189], [5.702, 9.478, 21.355], [2.199, 6.758, 21.535], [5.702, 2.974, 22.94], [2.201, 1.506, 21.551], [3.688, 1.572, 15.745], [5.698, 6.752, 21.543], [8.673, 7.858, 18.728], [2.196, 9.482, 21.349], [9.2, 4.231, 21.35], [2.201, 2.978, 22.935], [5.701, 1.503, 21.558], [3.776, 1.546, 17.963], [5.526, 0.273, 17.816], [9.199, 1.506, 21.554], [7.45, 0.389, 21.846], [8.96, 5.168, 17.516], [6.992, 6.456, 13.686], [8.604, 2.53, 16.378], [2.197, 8.222, 22.929], [-0.062, 8.268, 15.125], [5.724, 4.256, 19.228], [0.447, 5.641, 21.828], [7.453, 4.264, 23.308], [9.192, 9.481, 21.353], [9.18, 4.269, 19.206], [7.65, 6.6, 17.673], [0.448, 7.07, 23.355], [2.564, 5.587, 17.381], [8.076, 1.789, 15.384], [1.979, 7.483, 13.217], [6.61, 6.918, 14.952], [6.028, 7.934, 18.041], [0.536, 5.183, 19.667], [0.185, 0.343, 15.712], [2.625, 10.249, 14.634], [8.154, 2.039, 14.009], [-0.092, 6.883, 15.018], [9.65, 6.239, 14.096], [2.596, 7.572, 16.221], [5.311, 6.972, 15.422], [4.968, 2.163, 15.656], [1.879, 6.405, 16.485], [5.434, 2.547, 16.859], [2.158, 9.56, 12.419], [2.895, 1.081, 14.684], [0.695, 6.135, 15.892], [9.011, 9.96, 14.183]]}, "notes_on_the_results": {"known_limit": "Where our DFT code holds a lanthanide's 4f shell in the core, it uses pslibrary's PAW files with an added f projector. That projector was set by agreement with VASP, so a repeat in VASP isn't wholly independent. "}, "run_times": ["melt and quench of 2 cells with the learned potential PET-MAD, 64 runs (164 atoms): 3,337 to 7,454 s each on 4 vCPUs (AMD EPYC).", "r²SCAN relaxation in our DFT code, 128 runs (164 atoms): 127 to 736 s each on 16 vCPUs (AMD EPYC, Intel Xeon).", "HSE06 single point in our DFT code, 4 runs (164 atoms): 388 to 731 s each on 16 vCPUs (AMD EPYC, Intel Xeon)."]}